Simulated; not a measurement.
{"material": "amorphous SiO₂/largely crystalline HfO₂ with an oxide layer of 50% Be and 50% Mg", "family": "dipole layers between amorphous silica and largely crystalline hafnia", "design": {"dopant": "Mg", "codopant": "Be", "share": 50}, "added_cations_1e14_per_cm2": {"Be": 3.63, "Mg": 3.63}, "method": "Learned potentials made this structure. NEP89 quenched the two films, and PET-MAD relaxed them, and then, with every mass set to 25 u, melted the middle of the stack at 5000 K, held it at 3200 K for 4.5 ps, cooled it to 1400 K in 9 ps and then to 100 K, and relaxed it. r²SCAN at 500 eV (PAW, Γ point, dipole correction) then relaxed it for up to 12 steps, towards 0.12 eV/Å. Atoms tagged 0 stayed where the potentials put them, and those tagged 2 moved as one body. The undoped stacks' and crystalline oxides' values were calculated beforehand in the DFT code, with the same PAW files. A threshold shift is the vacuum step of a blank, which is the same stack with a layer of HfO₂, less this stack's.", "check_against_measurements": "This method missed its check: for six elements, differences between mean shifts were 0.32 V off, where 0.25 was allowed and predicting no change gives 0.44. That supports a large change's direction, and not its size. The other quantities are unchecked. No measured shift was compared for Be.", "limits": "There is no silicon channel, gate metal or fixed charge, and the layer was put at the interface by hand. The potentials have no explicit long-range electrostatics. PET-MAD's energies favour large dipoles more than r²SCAN's do, so it probably exaggerates differences between layers. The slab's free faces can set its gap. The melt's height is fixed by an assumed volume for each oxide, which the added thickness mostly repeats.", "note": "This is one small glass. Its step scatters from glass to glass by 0.6 to 1.2 V, depending on the layer, so only the mean of many is a prediction. A state's shares are as the DFT code divides it among the atoms, and another division would give other shares.", "zero_of_the_shifts": "The blank only adds HfO₂ to HfO₂, which should shift nothing, yet its vacuum step lies 0.26 ± 0.05 V from that of the stack with no layer, for an unknown cause. So the zero of these shifts is unsure by about that much, and those from the blank were mostly more negative than the measured ones. This layer's mean shift is negative from the blank and positive from the stack with no layer, so the calculation doesn't show which way it moves a threshold.", "threshold_shift_of_all_cells_V": {"mean": -0.134, "standard_error": 0.073, "cells": 125, "mean_from_the_stack_with_no_layer": 0.137}, "r2SCAN": {"vacuum_step_hafnia_less_silica_eV": -0.538, "slab_gap_eV": 4.125, "highest_filled_state_shares": {"Si": 0.0, "O": 0.95, "Hf": 0.05, "Be": 0.0, "Mg": 0.0}, "lowest_empty_state_shares": {"Si": 0.1, "O": 0.54, "Hf": 0.17, "Be": 0.02, "Mg": 0.18}, "threshold_shift_V": -0.313, "largest_force_left_eV_per_angstrom": 0.059, "dopants": {"Be": {"effective_coordination_number": 3.13, "oxygen_bond_angstrom": 1.589, "share_of_its_oxygens_on_Si": 0.5, "share_of_its_oxygens_on_Hf": 0.58}, "Mg": {"effective_coordination_number": 4.24, "oxygen_bond_angstrom": 2.018, "share_of_its_oxygens_on_Si": 0.19, "share_of_its_oxygens_on_Hf": 0.88}}, "Si_O_Si_bridges": 41, "oxygens_on_one_Si": 14, "O_O_bonds": 0}, "structure_from_the_learned_potentials": {"cell_angstrom": [10.5, 10.5, 28.0], "elements": "Si O Si O O O O O O Si O O O O Si Si O Si O Si O O O O Si O Si Si O O Si O O Si Si Si O O O Si O Si O O O Si Si Si Si O O O O O O O O O O O Si Si O O Si O O Si O O O O O O O Hf Hf O O Hf O O O Hf O O Hf O Hf O O Hf O Hf O O Hf Hf O O Hf O O Hf O O O O Hf Hf Hf O O O O O Hf O Hf O O O O O O O O Hf Hf O O O Hf Hf Hf O O O O O O Hf Hf O O O Be O O Mg Mg O Mg O Be Be Be Mg O O", "tags": "0001010000110101000111100111100111110110010100100001100100011101111000111121211111212121212121111122121121212222111221222221121112212212122212221111111111111111", "positions_angstrom": [[9.522, 5.212, 6.502], [1.116, 10.161, 7.712], [8.882, 2.516, 6.495], [2.32, 9.508, 11.645], [2.77, 6.05, 5.67], [8.36, 3.174, 12.469], [8.828, 3.955, 5.718], [6.67, 3.954, 9.068], [2.35, 8.626, 5.787], [1.227, 9.735, 6.123], [4.981, 6.79, 14.114], [7.206, 8.885, 13.556], [7.623, 1.512, 6.228], [4.059, 8.097, 10.253], [9.323, 7.994, 6.442], [3.421, 4.386, 9.219], [2.025, 3.406, 5.407], [4.542, 7.228, 8.953], [2.175, 1.933, 7.458], [3.118, 0.396, 11.245], [8.54, 1.324, 10.575], [0.744, 1.857, 9.582], [2.334, 1.776, 11.668], [5.944, 7.46, 8.134], [6.15, 8.318, 6.754], [4.503, 0.411, 12.009], [8.988, 6.974, 11.992], [10.202, 8.092, 9.51], [2.9, 0.406, 9.578], [8.635, 5.38, 7.87], [1.447, 2.0, 6.0], [7.371, 9.519, 10.786], [6.224, 2.433, 11.025], [6.689, 9.669, 14.927], [9.458, 4.105, 11.753], [1.44, 2.739, 10.755], [1.71, 0.561, 5.28], [4.261, 3.059, 9.491], [4.322, 4.689, 15.356], [3.375, 7.465, 6.238], [9.518, 6.581, 5.659], [7.57, 1.912, 11.759], [7.717, 8.217, 6.334], [4.342, 5.703, 9.627], [3.365, 7.484, 7.863], [2.111, 4.739, 6.383], [2.483, 8.098, 10.891], [8.258, 4.146, 8.845], [6.875, 0.624, 7.394], [3.033, 4.495, 7.679], [9.944, 7.774, 7.948], [7.117, 0.792, 12.794], [0.431, 3.414, 11.837], [5.924, 9.937, 6.846], [8.842, 2.826, 8.093], [9.869, 9.634, 9.87], [4.935, 7.755, 5.783], [0.576, 4.932, 6.882], [10.242, 9.147, 5.753], [1.274, 7.837, 9.845], [8.406, 10.34, 9.87], [5.806, 2.67, 9.497], [5.98, 1.523, 8.387], [9.203, 7.132, 10.382], [3.789, 6.249, 15.145], [9.021, 4.336, 10.238], [7.566, 6.514, 12.612], [1.67, 0.915, 8.61], [10.326, 1.927, 6.123], [8.086, 10.448, 8.239], [2.123, 4.132, 10.176], [2.542, 6.799, 11.854], [0.092, 6.42, 16.921], [7.229, 9.407, 18.563], [1.392, 4.679, 22.716], [1.106, 10.314, 16.976], [8.398, 6.124, 21.186], [9.088, 7.201, 15.014], [8.42, 1.429, 18.969], [10.361, 7.478, 18.488], [1.631, 3.37, 18.405], [0.725, 9.637, 15.143], [6.641, 2.289, 20.71], [10.35, 2.545, 18.519], [1.386, 2.236, 22.653], [4.861, 0.913, 19.128], [3.141, 3.532, 22.292], [9.79, 8.241, 12.617], [6.642, 3.538, 22.296], [6.516, 3.915, 18.17], [4.896, 9.93, 22.712], [3.023, 1.946, 18.532], [10.139, 7.531, 20.695], [4.966, 4.808, 17.412], [2.889, 0.736, 16.866], [1.264, 0.888, 19.021], [9.556, 8.989, 14.435], [3.175, 7.536, 18.55], [6.646, 10.258, 20.899], [8.398, 9.936, 22.71], [8.317, 0.143, 17.402], [3.146, 5.002, 20.9], [1.52, 6.408, 19.136], [6.504, 7.606, 18.434], [10.142, 10.258, 20.889], [1.671, 8.716, 18.068], [3.14, 2.281, 20.704], [9.51, 3.966, 17.337], [4.896, 0.873, 21.19], [10.146, 8.785, 22.278], [1.393, 0.87, 21.177], [10.134, 2.285, 20.698], [4.271, 2.948, 17.353], [4.791, 8.804, 18.366], [8.393, 6.566, 18.898], [8.394, 2.243, 22.662], [4.896, 6.121, 21.189], [6.467, 6.189, 16.889], [3.147, 8.784, 22.282], [6.656, 7.537, 20.704], [3.149, 7.53, 20.7], [3.148, 10.254, 20.892], [4.89, 4.682, 22.72], [0.664, 4.321, 14.448], [3.707, 6.669, 16.724], [1.395, 7.488, 22.648], [6.309, 0.729, 17.13], [1.679, 5.243, 13.058], [7.088, 6.716, 14.73], [8.405, 7.493, 22.661], [6.645, 5.009, 20.907], [2.343, 6.439, 14.484], [8.393, 0.877, 21.184], [1.395, 6.116, 21.182], [9.884, 5.121, 15.678], [4.888, 2.239, 22.666], [10.135, 1.236, 16.978], [4.901, 7.489, 22.658], [8.395, 4.687, 22.717], [10.144, 5.003, 20.896], [4.852, 6.181, 19.027], [6.651, 8.786, 22.288], [10.141, 3.533, 22.288], [1.396, 9.93, 22.703], [4.623, 2.266, 14.177], [3.512, 4.501, 12.901], [5.025, 0.976, 13.388], [7.944, 4.974, 15.236], [9.929, 5.582, 12.35], [7.928, 5.016, 17.684], [6.457, 2.118, 18.721], [5.344, 10.466, 14.65], [4.671, 1.37, 15.968], [9.725, 9.174, 17.535], [5.61, 10.225, 18.279], [4.186, 3.673, 14.091], [7.084, 9.816, 12.253], [4.41, 6.203, 12.251], [8.187, 10.363, 15.296], [6.622, 8.412, 15.96]]}, "structure_after_r2SCAN": {"cell_angstrom": [10.5, 10.5, 28.0], "elements": "Si O Si O O O O O O Si O O O O Si Si O Si O Si O O O O Si O Si Si O O Si O O Si Si Si O O O Si O Si O O O Si Si Si Si O O O O O O O O O O O Si Si O O Si O O Si O O O O O O O Hf Hf O O Hf O O O Hf O O Hf O Hf O O Hf O Hf O O Hf Hf O O Hf O O Hf O O O O Hf Hf Hf O O O O O Hf O Hf O O O O O O O O Hf Hf O O O Hf Hf Hf O O O O O O Hf Hf O O O Be O O Mg Mg O Mg O Be Be Be Mg O O", "tags": "0001010000110101000111100111100111110110010100100001100100011101111000111121211111212121212121111122121121212222111221222221121112212212122212221111111111111111", "positions_angstrom": [[9.522, 5.212, 6.502], [1.116, 10.161, 7.712], [8.882, 2.516, 6.495], [2.288, 9.484, 11.616], [2.77, 6.05, 5.67], [8.347, 3.121, 12.471], [8.828, 3.955, 5.718], [6.67, 3.954, 9.068], [2.35, 8.626, 5.787], [1.227, 9.735, 6.123], [4.918, 6.704, 14.04], [7.077, 8.797, 13.454], [7.623, 1.512, 6.228], [4.044, 8.105, 10.232], [9.323, 7.994, 6.442], [3.408, 4.376, 9.221], [2.025, 3.406, 5.407], [4.542, 7.228, 8.953], [2.175, 1.933, 7.458], [3.096, 0.362, 11.215], [8.538, 1.285, 10.574], [0.727, 1.834, 9.57], [2.309, 1.735, 11.654], [5.944, 7.46, 8.134], [6.15, 8.318, 6.754], [4.5, 0.365, 11.936], [8.925, 6.921, 11.95], [10.184, 8.063, 9.516], [2.904, 0.398, 9.554], [8.635, 5.38, 7.87], [1.447, 2.0, 6.0], [7.318, 9.485, 10.72], [6.228, 2.41, 11.016], [6.586, 9.588, 14.825], [9.43, 4.065, 11.755], [1.424, 2.709, 10.746], [1.71, 0.561, 5.28], [4.263, 3.061, 9.491], [4.203, 4.612, 15.263], [3.375, 7.465, 6.238], [9.518, 6.581, 5.659], [7.56, 1.862, 11.754], [7.717, 8.217, 6.334], [4.329, 5.7, 9.626], [3.365, 7.484, 7.863], [2.111, 4.739, 6.383], [2.467, 8.072, 10.867], [8.258, 4.146, 8.845], [6.875, 0.624, 7.394], [3.033, 4.495, 7.679], [9.944, 7.774, 7.948], [7.096, 0.724, 12.755], [0.398, 3.368, 11.81], [5.924, 9.937, 6.846], [8.842, 2.826, 8.093], [9.853, 9.601, 9.886], [4.935, 7.755, 5.783], [0.576, 4.932, 6.882], [10.242, 9.147, 5.753], [1.259, 7.81, 9.822], [8.394, 10.309, 9.863], [5.806, 2.668, 9.496], [5.98, 1.523, 8.387], [9.18, 7.076, 10.343], [3.712, 6.187, 15.061], [9.004, 4.309, 10.242], [7.502, 6.42, 12.527], [1.67, 0.915, 8.61], [10.326, 1.927, 6.123], [8.086, 10.448, 8.239], [2.102, 4.103, 10.161], [2.529, 6.756, 11.793], [0.022, 6.341, 16.801], [7.112, 9.308, 18.46], [1.259, 4.577, 22.595], [0.996, 10.228, 16.87], [8.264, 6.022, 21.065], [9.0, 7.119, 14.926], [8.293, 1.329, 18.854], [10.246, 7.387, 18.368], [1.5, 3.254, 18.304], [0.662, 9.555, 15.03], [6.507, 2.186, 20.589], [10.221, 2.433, 18.414], [1.252, 2.133, 22.533], [4.742, 0.81, 19.006], [3.008, 3.429, 22.172], [9.698, 8.203, 12.568], [6.509, 3.436, 22.176], [6.407, 3.829, 18.036], [4.762, 9.827, 22.592], [2.896, 1.845, 18.423], [10.006, 7.429, 20.574], [4.843, 4.719, 17.315], [2.774, 0.64, 16.749], [1.135, 0.775, 18.897], [9.474, 8.925, 14.396], [3.048, 7.453, 18.448], [6.512, 10.156, 20.779], [8.265, 9.834, 22.59], [8.195, 0.043, 17.294], [3.012, 4.9, 20.78], [1.394, 6.318, 19.016], [6.393, 7.508, 18.337], [10.008, 10.155, 20.768], [1.54, 8.626, 17.966], [3.007, 2.179, 20.584], [9.423, 3.875, 17.229], [4.762, 0.77, 21.07], [10.012, 8.683, 22.158], [1.26, 0.767, 21.057], [10.001, 2.183, 20.578], [4.15, 2.859, 17.263], [4.675, 8.709, 18.276], [8.27, 6.467, 18.75], [8.26, 2.141, 22.541], [4.762, 6.018, 21.068], [6.321, 6.108, 16.757], [3.013, 8.681, 22.162], [6.522, 7.434, 20.583], [3.016, 7.427, 20.579], [3.014, 10.152, 20.771], [4.756, 4.579, 22.6], [0.655, 4.252, 14.379], [3.602, 6.593, 16.631], [1.261, 7.386, 22.528], [6.192, 0.625, 17.02], [1.635, 5.2, 12.985], [7.012, 6.634, 14.676], [8.272, 7.39, 22.54], [6.511, 4.906, 20.786], [2.277, 6.406, 14.39], [8.26, 0.774, 21.063], [1.261, 6.013, 21.061], [9.833, 5.02, 15.591], [4.755, 2.136, 22.546], [10.011, 1.139, 16.861], [4.767, 7.387, 22.538], [8.261, 4.584, 22.597], [10.011, 4.9, 20.776], [4.722, 6.08, 18.916], [6.517, 8.684, 22.168], [10.007, 3.43, 22.168], [1.263, 9.827, 22.583], [4.545, 2.204, 14.1], [3.455, 4.431, 12.808], [4.95, 0.916, 13.335], [7.874, 4.892, 15.191], [9.893, 5.547, 12.337], [7.805, 4.919, 17.485], [6.334, 2.033, 18.601], [5.24, 10.387, 14.555], [4.558, 1.281, 15.886], [9.6, 9.065, 17.365], [5.502, 10.114, 18.183], [4.093, 3.606, 14.009], [7.012, 9.759, 12.189], [4.385, 6.13, 12.184], [8.078, 10.288, 15.19], [6.54, 8.342, 15.871]]}, "run_times": ["melt and quench of 2 cells with the learned potential PET-MAD, 64 runs (160 atoms): 2,148 to 7,943 s each on 4 vCPUs (AMD EPYC, Intel Xeon).", "r²SCAN relaxation, 126 runs (160 atoms): 101 to 791 s each on 16 vCPUs (AMD EPYC, Intel Xeon).", "HSE06 single point, 4 runs (160 atoms): 426 to 880 s each on 16 vCPUs (AMD EPYC, Intel Xeon)."]}